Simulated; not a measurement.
{"material": "amorphous SiO₂/largely crystalline HfO₂ with an oxide layer of 50% Pb and 50% Sr", "family": "dipole layers between amorphous silica and largely crystalline hafnia", "design": {"dopant": "Sr", "codopant": "Pb", "share": 50}, "added_cations_1e14_per_cm2": {"Pb": 3.63, "Sr": 3.63}, "method": "Learned potentials made this structure. NEP89 quenched the two films, and PET-MAD relaxed them, and then, with every mass set to 25 u, melted the middle of the stack at 5000 K, held it at 3200 K for 4.5 ps, cooled it to 1400 K in 9 ps and then to 100 K, and relaxed it. r²SCAN at 500 eV (PAW, Γ point, dipole correction) then relaxed it for up to 12 steps, towards 0.12 eV/Å. Atoms tagged 0 stayed where the potentials put them, and those tagged 2 moved as one body. The undoped stacks' and crystalline oxides' values were calculated beforehand in the DFT code, with the same PAW files. A threshold shift is the vacuum step of a blank, which is the same stack with a layer of HfO₂, less this stack's.", "check_against_measurements": "This method missed its check: for six elements, differences between mean shifts were 0.32 V off, where 0.25 was allowed and predicting no change gives 0.44. That supports a large change's direction, and not its size. The other quantities are unchecked. No measured shift was compared for Pb. Measured with Sr alone, in other stacks: the most negative of five caps of unknown dose (Kirsch et al., Applied Physics Letters, 2008), whose shifts were 0.25 to 0.6 V in size (Sivasubramani et al., VLSI Symposium 2007).", "limits": "There is no silicon channel, gate metal or fixed charge, and the layer was put at the interface by hand. The potentials have no explicit long-range electrostatics. PET-MAD's energies favour large dipoles more than r²SCAN's do, so it probably exaggerates differences between layers. The slab's free faces can set its gap. The melt's height is fixed by an assumed volume for each oxide, which the added thickness mostly repeats.", "note": "This is one small glass. Its step scatters from glass to glass by 0.6 to 1.2 V, depending on the layer, so only the mean of many is a prediction. A state's shares are as the DFT code divides it among the atoms, and another division would give other shares.", "zero_of_the_shifts": "The blank only adds HfO₂ to HfO₂, which should shift nothing, yet its vacuum step lies 0.26 ± 0.05 V from that of the stack with no layer, for an unknown cause. So the zero of these shifts is unsure by about that much, and those from the blank were mostly more negative than the measured ones.", "threshold_shift_of_all_cells_V": {"mean": -1.064, "standard_error": 0.081, "cells": 126, "mean_from_the_stack_with_no_layer": -0.791}, "r2SCAN": {"vacuum_step_hafnia_less_silica_eV": 0.552, "slab_gap_eV": 3.216, "highest_filled_state_shares": {"O": 0.93, "Si": 0.01, "Hf": 0.04, "Sr": 0.0, "Pb": 0.02}, "lowest_empty_state_shares": {"O": 0.61, "Si": 0.37, "Hf": 0.0, "Sr": 0.01, "Pb": 0.01}, "threshold_shift_V": -2.232, "largest_force_left_eV_per_angstrom": 0.084, "dopants": {"Pb": {"effective_coordination_number": 3.57, "oxygen_bond_angstrom": 2.364, "share_of_its_oxygens_on_Si": 0.69, "share_of_its_oxygens_on_Hf": 0.38}, "Sr": {"effective_coordination_number": 5.95, "oxygen_bond_angstrom": 2.575, "share_of_its_oxygens_on_Si": 0.74, "share_of_its_oxygens_on_Hf": 0.42}}, "Si_O_Si_bridges": 40, "oxygens_on_one_Si": 15, "O_O_bonds": 0}, "structure_from_the_learned_potentials": {"cell_angstrom": [10.5, 10.5, 30.0], "elements": "O O Si O O Si O Si Si O O O Si O O O O O O O O O O Si O O O O O Si Si O Si Si O O O O Si O O O O Si Si O Si Si Si O O Si Si O Si O O O Si O O O Si O Si O O Si O O O Si O O Hf O O O Hf O Hf O O O O O O Hf O O Hf O O O O O Hf O Hf O Hf O Hf O Hf Hf O Hf Hf Hf O Hf O O Hf O O Hf O Hf O Hf O O O O O O O O Hf Hf O Hf O O O O Hf O Hf O O O Sr Pb Pb O Sr O Pb O O O O Pb Sr O O Sr", "tags": "1011100100000111101111000110011001011110001000101000001011010010000110101212212112111221121111211222112222122221212121221122122111121112222112121111111111111111", "positions_angstrom": [[6.519, 7.155, 11.247], [4.267, 9.809, 9.058], [9.761, 3.29, 12.683], [9.107, 4.462, 16.523], [10.276, 1.857, 13.174], [1.011, 0.326, 7.01], [6.202, 9.382, 7.137], [6.97, 10.289, 12.167], [4.406, 6.244, 7.479], [1.91, 1.123, 5.909], [3.037, 5.492, 7.87], [6.726, 3.792, 5.45], [10.164, 8.204, 6.898], [1.224, 6.919, 10.214], [6.876, 4.051, 14.985], [1.853, 7.699, 12.743], [8.364, 3.172, 11.841], [7.624, 4.59, 7.868], [2.318, 10.474, 10.971], [7.4, 0.117, 13.662], [5.556, 9.45, 12.051], [0.28, 4.178, 11.723], [8.337, 10.475, 8.128], [10.288, 6.881, 9.439], [7.386, 8.302, 9.176], [1.906, 3.853, 9.635], [8.106, 9.268, 11.52], [5.408, 3.419, 7.731], [9.9, 5.67, 8.433], [2.383, 7.028, 11.404], [5.169, 7.857, 11.924], [10.489, 1.35, 7.716], [3.357, 1.663, 6.436], [1.859, 4.088, 11.246], [8.288, 2.269, 6.796], [2.699, 5.433, 11.589], [2.543, 3.021, 12.27], [2.7, 2.2, 14.776], [7.805, 7.932, 10.666], [9.252, 4.658, 5.946], [2.946, 2.609, 7.717], [0.332, 9.541, 6.285], [3.821, 7.714, 10.96], [2.288, 4.052, 8.045], [7.985, 3.82, 6.478], [8.599, 2.178, 9.432], [7.569, 2.469, 10.644], [4.647, 9.438, 7.517], [2.792, 10.191, 9.557], [0.233, 6.815, 6.263], [1.908, 10.267, 8.235], [6.268, 4.406, 8.721], [8.918, 1.454, 8.034], [4.84, 5.424, 6.113], [3.883, 9.432, 16.348], [10.433, 8.205, 8.512], [1.688, 4.692, 14.307], [6.494, 3.619, 10.117], [7.622, 9.087, 7.791], [9.147, 7.001, 10.612], [4.16, 0.255, 6.664], [5.475, 5.844, 8.688], [8.292, 4.79, 15.159], [4.175, 7.852, 7.27], [10.364, 5.351, 6.901], [8.543, 8.26, 6.738], [1.026, 4.237, 7.044], [2.736, 3.54, 13.881], [4.208, 4.218, 14.141], [4.233, 2.712, 5.52], [6.848, 1.124, 11.19], [5.255, 3.833, 6.135], [8.229, 5.992, 18.778], [6.631, 0.725, 24.49], [6.734, 2.464, 20.242], [6.634, 4.224, 24.5], [1.38, 0.723, 24.491], [2.406, 9.462, 15.615], [2.676, 9.465, 24.122], [3.805, 8.043, 17.255], [6.92, 5.948, 20.386], [9.401, 2.472, 22.731], [7.432, 2.812, 18.358], [0.332, 5.9, 18.726], [5.586, 5.998, 18.832], [9.073, 7.724, 24.543], [6.679, 5.971, 22.538], [4.189, 4.428, 19.124], [3.637, 4.302, 17.214], [6.676, 9.474, 22.533], [1.389, 5.757, 20.413], [0.175, 0.674, 20.916], [0.936, 6.991, 15.8], [0.068, 2.926, 18.582], [6.68, 2.481, 22.536], [8.17, 6.356, 14.724], [8.883, 4.05, 18.562], [1.428, 5.969, 22.538], [2.678, 2.468, 24.124], [6.632, 7.726, 24.492], [6.954, 9.615, 20.488], [2.328, 1.008, 19.668], [7.927, 9.471, 24.117], [4.148, 9.467, 22.731], [0.014, 0.722, 23.017], [7.928, 2.47, 24.121], [4.908, 2.446, 19.061], [7.928, 5.971, 24.124], [2.677, 5.966, 24.126], [0.013, 7.721, 23.018], [3.821, 7.718, 24.548], [4.215, 0.517, 19.218], [3.826, 4.217, 24.55], [9.143, 8.301, 17.152], [5.262, 7.719, 23.021], [0.448, 7.701, 20.77], [4.15, 5.969, 22.738], [0.569, 8.782, 16.4], [1.38, 7.718, 24.494], [0.017, 4.222, 23.021], [7.969, 4.128, 20.475], [1.365, 9.63, 20.305], [9.072, 0.719, 24.542], [9.399, 9.473, 22.725], [9.342, 4.235, 13.941], [3.82, 0.713, 24.544], [1.43, 2.478, 22.537], [5.721, 9.461, 18.898], [0.14, 4.237, 20.964], [7.88, 0.797, 20.25], [4.481, 7.74, 19.13], [5.267, 4.221, 23.025], [5.605, 7.664, 20.91], [1.003, 2.466, 20.268], [5.472, 4.326, 20.846], [4.153, 2.471, 22.737], [1.426, 9.469, 22.534], [9.076, 4.22, 24.544], [5.262, 0.719, 23.018], [3.146, 6.299, 19.64], [9.577, 7.519, 18.92], [1.383, 4.221, 24.499], [8.159, 8.001, 20.285], [9.4, 5.971, 22.734], [3.287, 6.736, 14.936], [8.962, 1.117, 14.946], [7.294, 8.452, 15.464], [4.997, 7.006, 13.265], [1.787, 0.23, 13.476], [0.686, 9.041, 18.504], [5.995, 4.841, 13.008], [2.464, 3.911, 20.019], [5.403, 0.68, 20.917], [5.057, 9.165, 15.301], [3.998, 0.292, 17.237], [4.798, 2.703, 16.057], [1.174, 4.517, 16.74], [3.283, 9.188, 19.963], [10.259, 9.812, 14.902], [10.464, 6.478, 13.622]]}, "structure_after_r2SCAN": {"cell_angstrom": [10.5, 10.5, 30.0], "elements": "O O Si O O Si O Si Si O O O Si O O O O O O O O O O Si O O O O O Si Si O Si Si O O O O Si O O O O Si Si O Si Si Si O O Si Si O Si O O O Si O O O Si O Si O O Si O O O Si O O Hf O O O Hf O Hf O O O O O O Hf O O Hf O O O O O Hf O Hf O Hf O Hf O Hf Hf O Hf Hf Hf O Hf O O Hf O O Hf O Hf O Hf O O O O O O O O Hf Hf O Hf O O O O Hf O Hf O O O Sr Pb Pb O Sr O Pb O O O O Pb Sr O O Sr", "tags": "1011100100000111101111000110011001011110001000101000001011010010000110101212212112111221121111211222112222122221212121221122122111121112222112121111111111111111", "positions_angstrom": [[6.492, 7.128, 11.228], [4.267, 9.809, 9.058], [9.648, 3.36, 12.667], [8.779, 4.59, 16.397], [10.166, 1.952, 13.212], [1.011, 0.326, 7.01], [6.202, 9.382, 7.137], [6.866, 10.291, 12.101], [4.406, 6.244, 7.479], [1.91, 1.123, 5.909], [3.037, 5.492, 7.87], [6.726, 3.792, 5.45], [10.164, 8.204, 6.898], [1.226, 6.891, 10.17], [6.64, 4.228, 14.799], [1.814, 7.664, 12.695], [8.259, 3.124, 11.838], [7.624, 4.59, 7.868], [2.288, 10.444, 10.966], [7.196, 0.219, 13.586], [5.486, 9.408, 11.969], [0.152, 4.188, 11.63], [8.337, 10.475, 8.128], [10.288, 6.881, 9.439], [7.386, 8.302, 9.176], [1.851, 3.837, 9.605], [8.048, 9.264, 11.538], [5.408, 3.419, 7.731], [9.9, 5.67, 8.433], [2.364, 6.978, 11.381], [5.118, 7.812, 11.887], [10.489, 1.35, 7.716], [3.357, 1.663, 6.436], [1.747, 4.07, 11.217], [8.288, 2.269, 6.796], [2.648, 5.38, 11.549], [2.376, 2.969, 12.228], [2.492, 2.192, 14.746], [7.776, 7.927, 10.676], [9.252, 4.658, 5.946], [2.946, 2.609, 7.717], [0.332, 9.541, 6.285], [3.793, 7.652, 10.894], [2.288, 4.052, 8.045], [7.985, 3.82, 6.478], [8.599, 2.178, 9.432], [7.521, 2.433, 10.614], [4.647, 9.438, 7.517], [2.786, 10.165, 9.563], [0.233, 6.815, 6.263], [1.908, 10.267, 8.235], [6.268, 4.406, 8.721], [8.918, 1.454, 8.034], [4.84, 5.424, 6.113], [3.518, 9.521, 16.152], [10.433, 8.205, 8.512], [1.432, 4.659, 14.18], [6.465, 3.586, 10.082], [7.622, 9.087, 7.791], [9.142, 7.024, 10.608], [4.16, 0.255, 6.664], [5.475, 5.844, 8.688], [8.059, 4.946, 15.0], [4.175, 7.852, 7.27], [10.364, 5.351, 6.901], [8.543, 8.26, 6.738], [1.026, 4.237, 7.044], [2.516, 3.518, 13.844], [3.968, 4.23, 14.078], [4.233, 2.712, 5.52], [6.768, 1.073, 11.054], [5.255, 3.833, 6.135], [7.796, 6.085, 18.604], [6.167, 0.805, 24.28], [6.293, 2.556, 20.032], [6.17, 4.305, 24.29], [0.916, 0.803, 24.281], [2.007, 9.614, 15.508], [2.211, 9.546, 23.912], [3.401, 8.152, 17.082], [6.477, 6.044, 20.192], [8.937, 2.553, 22.521], [7.018, 2.945, 18.162], [-0.117, 5.964, 18.535], [5.152, 6.1, 18.634], [8.609, 7.805, 24.333], [6.215, 6.052, 22.328], [3.755, 4.536, 18.944], [3.296, 4.431, 17.004], [6.212, 9.555, 22.323], [0.945, 5.828, 20.216], [-0.267, 0.753, 20.702], [0.706, 7.018, 15.667], [-0.351, 2.966, 18.374], [6.216, 2.561, 22.326], [8.015, 6.509, 14.552], [8.498, 4.156, 18.436], [0.964, 6.049, 22.328], [2.214, 2.549, 23.914], [6.168, 7.806, 24.282], [6.512, 9.711, 20.292], [1.884, 1.081, 19.431], [7.463, 9.552, 23.907], [3.684, 9.548, 22.521], [-0.45, 0.803, 22.807], [7.464, 2.551, 23.911], [4.465, 2.537, 18.834], [7.464, 6.052, 23.913], [2.213, 6.047, 23.916], [-0.451, 7.802, 22.807], [3.357, 7.799, 24.338], [3.78, 0.596, 19.016], [3.362, 4.297, 24.34], [8.775, 8.345, 16.94], [4.798, 7.799, 22.81], [-0.007, 7.776, 20.56], [3.686, 6.049, 22.528], [0.245, 8.79, 16.25], [0.916, 7.799, 24.283], [-0.447, 4.302, 22.811], [7.514, 4.218, 20.305], [0.933, 9.716, 20.117], [8.608, 0.799, 24.332], [8.935, 9.553, 22.515], [9.16, 4.373, 13.833], [3.356, 0.794, 24.334], [0.966, 2.559, 22.327], [5.285, 9.537, 18.713], [-0.326, 4.308, 20.73], [7.428, 0.893, 20.032], [4.039, 7.831, 18.961], [4.803, 4.301, 22.815], [5.161, 7.747, 20.711], [0.572, 2.531, 20.064], [5.013, 4.412, 20.636], [3.689, 2.552, 22.527], [0.962, 9.55, 22.324], [8.612, 4.3, 24.334], [4.798, 0.799, 22.808], [2.698, 6.384, 19.441], [9.151, 7.598, 18.745], [0.919, 4.302, 24.289], [7.716, 8.104, 20.08], [8.936, 6.052, 22.524], [3.143, 6.681, 14.918], [8.772, 1.135, 14.894], [6.998, 8.467, 15.325], [4.915, 6.948, 13.21], [1.584, 0.278, 13.403], [0.278, 9.104, 18.318], [5.697, 4.742, 12.852], [2.006, 3.999, 19.775], [4.952, 0.777, 20.702], [4.626, 9.174, 15.061], [3.702, 0.39, 17.022], [4.562, 2.756, 16.048], [0.814, 4.554, 16.607], [2.85, 9.286, 19.783], [9.925, 9.766, 14.704], [10.299, 6.584, 13.491]]}, "run_times": ["melt and quench of 2 cells with the learned potential PET-MAD, 64 runs (160 atoms): 3,573 to 6,079 s each on 4 vCPUs (AMD EPYC, Intel Xeon).", "r²SCAN relaxation, 128 runs (160 atoms): 104 to 586 s each on 16 vCPUs (AMD EPYC, Intel Xeon).", "HSE06 single point, 4 runs (160 atoms): 405 to 635 s each on 16 vCPUs (AMD EPYC)."]}